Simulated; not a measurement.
{"series": "Core levels after adsorption of chlorinating gases on bare monoclinic HfO₂(001)", "what_changes": "the gas", "about": "These values are gathered from the members' own records, and the series may have further members that aren't given here. A pair of members is compared in the methods that have both. The methods disagree on it if two put it in opposite orders, each by more than any stated margin, and it's otherwise too close to tell if one is within that margin. Signs are counted likewise. A percentage is null where the mean size is within the margin. Agreement between methods doesn't show that they're right.", "quantities": [{"quantity": "Cl 2p3/2 binding energy from the clean face's vacuum level, in eV", "methods_and_checks": ["Plane-wave PAW DFT in VASP 6.6.1, as the difference of total energies with and without a core hole, corrected on a surface for the hole's periodic images. Each functional takes the same structure, which r²SCAN+rVV10 in our DFT code relaxed, mostly from a learned potential's proposal. Each element's binding energies are tied to one measured line, so the functionals' agreement on their size shows little, and it's their changes between members that test them. The runs have a frozen core, and on our test molecules r²SCAN's 2p shifts of Al, Si, P and S were on average 6 to 7% larger than all-electron PySCF's, by up to 0.6 eV, and some metals' were off by as large a share or more. A small shift whose initial- and final-state parts nearly cancel can be off by a larger one. A member with unlike atoms of an element gives the sort that its note names. Unless the quantity names an element, that atom can be of another element from one member to the next, as the one that binds comes first. Outside metals each face has its own zero, its vacuum level, so a change of binding energy between faces includes that of their potentials, and spectra wouldn't show it as it stands. Members can differ in their site and coverage, and their own records have the known errors."], "members": [{"member": "Cl2", "note": "2p3/2 of Cl in Cl2, bonded to Cl, and to O and Hf of the surface; its own record has a doubt; its sort is unchecked against measurements. Its energy was slow to settle, probably as electrons drifted into a level that the hole pulls down, so every functional's value may include some or all of that transfer.", "r²SCAN": 206.55, "HSE06": 206.83, "PBEsol": 206.47}, {"member": "BCl3", "note": "2p3/2 of Cl in BCl3, bonded to B, and to 2 Hf of the surface; its sort is unchecked against measurements", "r²SCAN": 205.21, "HSE06": 205.23, "PBEsol": 205.21}], "agreement": {"margin": 0.1, "all methods": {"on_each_member's_sign": {"agree": 2, "disagree": 0}, "on_each_pair's_order": {"agree": 1, "disagree": 0}}, "HSE06 against r²SCAN": {"on_each_member's_sign": {"agree": 2, "disagree": 0}, "on_each_pair's_order": {"agree": 1, "disagree": 0}, "mean_difference": 0.15, "mean_absolute_difference_as_percent_of_the_mean_size": 0.1, "mean_absolute_difference_in_changes_between_members_as_percent_of_their_mean_size": 19.4}, "PBEsol against r²SCAN": {"on_each_member's_sign": {"agree": 2, "disagree": 0}, "on_each_pair's_order": {"agree": 1, "disagree": 0}, "mean_difference": -0.04, "mean_absolute_difference_as_percent_of_the_mean_size": 0.0, "mean_absolute_difference_in_changes_between_members_as_percent_of_their_mean_size": 6.0}}}, {"quantity": "shift of the named atom's line from the free molecule's, in eV", "methods_and_checks": ["Plane-wave PAW DFT in VASP 6.6.1, as the difference of total energies with and without a core hole, corrected on a surface for the hole's periodic images. Each functional takes the same structure, which r²SCAN+rVV10 in our DFT code relaxed, mostly from a learned potential's proposal. Each element's binding energies are tied to one measured line, so the functionals' agreement on their size shows little, and it's their changes between members that test them. The runs have a frozen core, and on our test molecules r²SCAN's 2p shifts of Al, Si, P and S were on average 6 to 7% larger than all-electron PySCF's, by up to 0.6 eV, and some metals' were off by as large a share or more. A small shift whose initial- and final-state parts nearly cancel can be off by a larger one. A member with unlike atoms of an element gives the sort that its note names. Unless the quantity names an element, that atom can be of another element from one member to the next, as the one that binds comes first. Outside metals each face has its own zero, its vacuum level, so a change of binding energy between faces includes that of their potentials, and spectra wouldn't show it as it stands. Members can differ in their site and coverage, and their own records have the known errors."], "members": [{"member": "Cl2", "note": "2p3/2 of Cl in Cl2, bonded to Cl, and to O and Hf of the surface; counted from free Cl2's Cl bonded to Cl; its own record has a doubt; its sort is unchecked against measurements. Its energy was slow to settle, probably as electrons drifted into a level that the hole pulls down, so every functional's value may include some or all of that transfer.", "r²SCAN": -1.37, "HSE06": -1.06, "PBEsol": -1.44}, {"member": "BCl3", "note": "1s of B in BCl3, bonded to 3 Cl, and to O of the surface; counted from free BCl3's B bonded to 3 Cl; its sort is unchecked against measurements", "r²SCAN": -1.32, "HSE06": -1.32, "PBEsol": -1.36}], "agreement": {"margin": 0.1, "all methods": {"on_each_member's_sign": {"agree": 2, "disagree": 0}, "on_each_pair's_order": {"agree": 0, "disagree": 0, "too_close_to_tell": 1}}, "HSE06 against r²SCAN": {"on_each_member's_sign": {"agree": 2, "disagree": 0}, "on_each_pair's_order": {"agree": 0, "disagree": 0, "too_close_to_tell": 1}, "mean_difference": 0.155, "mean_absolute_difference_as_percent_of_the_mean_size": 11.5, "mean_absolute_difference_in_changes_between_members_as_percent_of_their_mean_size": null}, "PBEsol against r²SCAN": {"on_each_member's_sign": {"agree": 2, "disagree": 0}, "on_each_pair's_order": {"agree": 0, "disagree": 0, "too_close_to_tell": 1}, "mean_difference": -0.055, "mean_absolute_difference_as_percent_of_the_mean_size": 4.1, "mean_absolute_difference_in_changes_between_members_as_percent_of_their_mean_size": null}}}, {"quantity": "shift from the substrate's own line, of a surface atom that the species has changed, in eV", "methods_and_checks": ["Plane-wave PAW DFT in VASP 6.6.1, as the difference of total energies with and without a core hole, corrected on a surface for the hole's periodic images. Each functional takes the same structure, which r²SCAN+rVV10 in our DFT code relaxed, mostly from a learned potential's proposal. Each element's binding energies are tied to one measured line, so the functionals' agreement on their size shows little, and it's their changes between members that test them. The runs have a frozen core, and on our test molecules r²SCAN's 2p shifts of Al, Si, P and S were on average 6 to 7% larger than all-electron PySCF's, by up to 0.6 eV, and some metals' were off by as large a share or more. A small shift whose initial- and final-state parts nearly cancel can be off by a larger one. A member with unlike atoms of an element gives the sort that its note names. Unless the quantity names an element, that atom can be of another element from one member to the next, as the one that binds comes first. Outside metals each face has its own zero, its vacuum level, so a change of binding energy between faces includes that of their potentials, and spectra wouldn't show it as it stands. Members can differ in their site and coverage, and their own records have the known errors."], "members": [{"member": "Cl2", "note": "4f7/2 of surface Hf bonded to 4 O, and to 2 Cl of the species; its own record has a doubt; its sort is unchecked against measurements", "r²SCAN": 0.18, "HSE06": 0.19, "PBEsol": 0.18}, {"member": "BCl3", "note": "4f7/2 of surface Hf bonded to 4 O, and to 2 Cl of the species; its sort is unchecked against measurements", "r²SCAN": 0.32, "HSE06": 0.33, "PBEsol": 0.31}], "agreement": {"margin": 0.1, "all methods": {"on_each_member's_sign": {"agree": 2, "disagree": 0}, "on_each_pair's_order": {"agree": 1, "disagree": 0}}, "HSE06 against r²SCAN": {"on_each_member's_sign": {"agree": 2, "disagree": 0}, "on_each_pair's_order": {"agree": 1, "disagree": 0}, "mean_difference": 0.01, "mean_absolute_difference_as_percent_of_the_mean_size": 4.0, "mean_absolute_difference_in_changes_between_members_as_percent_of_their_mean_size": 0.0}, "PBEsol against r²SCAN": {"on_each_member's_sign": {"agree": 2, "disagree": 0}, "on_each_pair's_order": {"agree": 1, "disagree": 0}, "mean_difference": -0.005, "mean_absolute_difference_as_percent_of_the_mean_size": 2.0, "mean_absolute_difference_in_changes_between_members_as_percent_of_their_mean_size": 7.1}}}]}